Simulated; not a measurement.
{"formula": "Ca2Rh3Ge", "space_group": "R-3m", "property": "plasma frequency and Fermi velocity", "method": {"name": "r²SCAN", "program": "The DFT code and BoltzTraP2 26.3.1", "known_error": "In our tests on 28 metals, its plasma frequencies missed the measured ones by 13% in the median and were mostly too high, most of all in the magnets Fe and FeSn, at 1.7 and 2.6 times the measured."}, "notes": ["BoltzTraP2 interpolated the bands from 231 irreducible k-points. The sums over the Fermi surface are at 300 K, without spin–orbit coupling. The plasma frequency is Drude's, unscreened. All electrons are taken to have one mean free path λ, which isn't calculated. Correlations that make electrons heavier are left out."], "values": {"plasma_frequency_eV": 4.21, "rms_fermi_velocity_1e5_m_per_s": 5.04, "resistivity_times_mean_free_path_1e-16_ohm_m2": 15.0, "lowest_plasma_frequency_eV": 3.75, "highest_plasma_frequency_eV": 5.0, "resistivity_times_mean_free_path_along_best_axis_1e-16_ohm_m2": 11.6, "resistivity_times_mean_free_path_along_worst_axis_1e-16_ohm_m2": 17.7}, "structure": {"cell": {"a": 5.529, "c": 11.951}, "sites": [["Ca", "6c", 0, 0, 0.3725], ["Rh", "9d", 0.5, 0, 0.5], ["Ge", "3a", 0, 0, 0]], "relaxed_in": "r²SCAN", "starting_structure": "a calculated one from the Open Quantum Materials Database"}, "ground_state": {"method": "r²SCAN", "program": "dft", "energy_above_hull_meV_per_atom": 0, "magnetic_order": "none"}, "notes_on_the_results": {"notes": ["The plasma frequency is 3.75 eV in the ab plane and 5.00 along c, with a root mean square of 4.21. On their own k-mesh, these sums have 0.47 states per eV and atom at the Fermi level.", "The resistivity times λ is 17.7 × 10⁻¹⁶ Ω m² in the ab plane and 11.6 along c, with a harmonic mean of 15.0."]}, "run_times": {"this_property": ["r²SCAN single point with band energies, 2 runs (6 atoms, 484 k-points): 12 s (bands at 85 k-points) and 18 s (bands at 231 k-points) on 4 vCPUs (AMD EPYC).", "r²SCAN single point with band energies (6 atoms, 484 k-points, bands at 320 k-points): 10 s on 16 vCPUs (AMD EPYC).", "BoltzTraP2, band interpolation and Boltzmann transport, 2 runs (6 atoms, 3 bands): 5 s (85 irreducible k-points) and 6 s (231 irreducible k-points) on 4 vCPUs (AMD EPYC).", "Together these used 5.4 vCPU-minutes."]}}